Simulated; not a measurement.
{"property": "capture of carriers at a defect's level", "host": "β-Si₃N₄", "formula": "Si3N4", "space_group": "P6_3/m", "defect": "a vacancy of N next to an interstitial H", "symbol": "v_N–H_i", "level": "(+2/+1)", "lies_on": "site 1 of N's 2 kinds (3 Si at a mean 1.73 Å in the crystal)", "series": ["Capture at the levels of v_N–H_i in β-Si₃N₄", "Capture at the (+2/+1) level of v_N in β-Si₃N₄, alone and with a neighbouring defect", "Capture at the (+2/+1) level of H_i in β-Si₃N₄, alone and with a neighbouring defect"], "method": "Every value is calculated by DFT, and not measured, in our plane-wave PAW DFT code. Each is under its method's name: the screened hybrid HSE06; DD-r²SCAN, which is r²SCAN with a share of 1/ε∞ = 0.248 of unscreened exact exchange; the middle-range hybrid HISS; or plain r²SCAN, whose gap is too narrow. The cell has 168 sites, on r²SCAN's lattice, with one mean-value k-point and smooth cutoffs centred on 480 eV (HSE06 and HISS) and 510 eV (DD-r²SCAN and r²SCAN). Each charge's start came from a search of many sites, shapes and spins in r²SCAN and HSE06, on an earlier build. HSE06 relaxed those starts. To find two states that a downhill path joins, one charge's structure is then given the other charge and relaxed. Each method relaxed both states at those spins, and followed each along the line through the minima, with closed shells kept unpolarised. Lower electronic states were searched for at both minima's structures, and not at the other points. The points take a looser SCF tolerance than the default, which moved a test's energy by under 0.2 meV. Where the carrier leaves its orbital on the defect, the difference of the two curves is extended as a straight line. Levels have Kumagai and Oba's correction (Phys. Rev. B 89, 195205), and count from that method's own band edges. The ions beyond the cell are added, as a second vibration that a point charge displaces, to the relaxation energies, Huang–Rhys factors, light, barriers and cross-sections. Cross-sections follow Alkauskas, Yan and Van de Walle (Phys. Rev. B 90, 075202), on each method's anharmonic curves. All take HSE06's electron–phonon coupling with the bands within 26 meV of the edge, uncorrected for the cell's charge, and a point charge's Sommerfeld factor at HSE06's harmonic mean mass. That analysis is by our own code. There is no spin–orbit coupling, dispersion term, vibrational entropy or narrowing of the gap by vibrations.", "lab_check": {"result": "This kind missed most of the marks that were set before it was compared with measurements. Only its levels passed. The figures are HSE06's, mostly for Si, Ge and GaN, and no gate oxide or silicon nitride was checked.", "levels": "Passed in HSE06 and DD-r²SCAN, and missed in the other two. 55 of 57 were found, and missed by 0.13 eV on average (10% of the gap), and by up to 0.67. DD-r²SCAN's missed by 0.13, HISS's by 0.18 and r²SCAN's by 0.28. Differences within a host missed by 0.14 eV, which is 90% of their mean size, though those over 0.2 eV had the right sign in 93% of pairs. The only three in oxides (Ga₂O₃ and ZnO) were all about 0.4 eV too shallow (34 to 71% of their depth). HSE06's gaps of GaN and AlN are 8% too narrow, and the other hybrids' 5 to 16% too wide. Oxides' gaps may be further off.", "relaxation_energies": "Missed. 20 were too large by 0.17 eV on average (53% of the measured mean), as an offset and not a factor, and the other hybrids' were larger still. In GaN about 0.07 eV of that comes from how the measured ones are defined. Changes within a host were good to 28%, and those over 0.1 eV had the right sign in 96% of pairs. Ten phonon energies were 37% too low, largely as they leave out the ions beyond the cell.", "light": "Missed. All 16 energies were too low, by 0.45 eV on average (17%; DD-r²SCAN's missed by 12% and HISS's by 11%) and by up to 1.3 in ZnO, though changes over 0.2 eV within a host all had the right sign. Ten widths in GaN were within 11% on average, but their order was unreliable.", "cross_sections": "Missed badly. 30 of 44 got a value. The 16 that release under three times their relaxation energy were off by a median factor of 10, and by up to 10⁵. The other 14 were off by a median factor of about 6,000, and by up to 10¹⁰ or more, nearly all too low, as were all 7 at attractive centres.", "barriers": "Missed. The cross-sections' own had a value for only 11, which missed by 0.02 eV on average, or as much as their size. Of the 16 classical barriers on the curves, 8 were under 0.1 eV, and the rest were 0.12 to 2.3 eV. So a high barrier or a small cross-section here doesn't show that the real capture is slow."}, "known_error": "A random sample, of 69 levels of 25 defects, was repeated in HSE06 in a cell about twice as large, at one k-point. In gaps over 2 eV the levels moved by 0.3% of the gap on average, the relaxation energies by 1.5% of their mean and the barriers by 5% of theirs. In narrower gaps those were 1.3%, 7% and 27%, the last mostly in a few cases. Cross-sections typically moved under twofold, but at worst by over 10⁵ (in Ge). By the later, fuller set of those repeats, about one in nine distances between the minima, and one in seven Huang–Rhys factors, moved by 10% or more. Searching 26 crossings in all coordinates changed their barriers by about 20% of their mean, and lowered 5 by over 0.1 eV. In a small cell, VASP's HSE06 repeated 172 sums of the two relaxation energies to 0.3% of their mean in the wider gaps, and to 0.5% in the narrower. In one more it ended in another electronic state, and was 55% higher. A barrier that rests on an extended curve is rough. Searching 61 defects again, with three times the random moves, found a lower state at 7 of their 183 stable charges (4%).", "definitions": "Q is the mass-weighted distance along the straight line from the higher charge's minimum (x = 0) to the lower's (x = 1). A charge's relaxation energy is its energy at the other's structure above its own minimum. Its phonon energy is from the cell's curvature along Q about that minimum, and its Huang–Rhys factor counts the phonons in its relaxation. A barrier on the curves is the least classical energy at which the two states meet, with the carrier at its band's edge. Tunnelling or a crossing off the line can make a real activation energy far lower, and a repulsive centre's field adds to it. Marcus's is (released − λ)²/4λ, for the mean relaxation energy λ, where the two are within twofold. A capture is inverted if it releases more than the final charge's relaxation energy. Light's energies are vertical ones, between the level and that band's edge. They're given where they lie in the gap and both charges keep the carrier on the defect, and don't show that it glows. A width is at half height, for a Gaussian. It takes one vibration along the line for all those in the cell, and so is narrower than they would give wherever soft and stiff ones both take part. A cross-section is for direct capture by many phonons alone, into one final structure, and is the coefficient over √(3kT/m), with the density-of-states mass. It leaves out capture through excited or hydrogen-like states, other vibrations, Auger capture and light, so a real one can be far larger. The carrier is taken to be in its band, though many oxides trap holes by themselves. A host's atom between the sites, with an empty site beside it, has sometimes just swung aside by about 1 Å, with its bonds whole. A small v is a vacancy.", "notes_with_values_in_HSE06_unless_they_name_another_method": ["Some of these results are doubtful; see the notes after them."], "band_gap_eV": {"HSE06": 5.77, "DD-r²SCAN": 6.95, "HISS": 6.62, "r²SCAN": 4.99}, "level_above_valence_band_eV": {"HSE06": 2.28, "DD-r²SCAN": 2.81, "HISS": 2.89, "r²SCAN": 1.61}, "distance_between_the_minima_u½Å": {"HSE06": 3.49, "DD-r²SCAN": 3.32, "HISS": 3.0, "r²SCAN": 3.45}, "longest_move_of_an_atom_Å": {"HSE06": 0.55, "DD-r²SCAN": 0.52, "HISS": 0.66, "r²SCAN": 0.55}, "part_of_each_relaxation_energy_from_ions_beyond_the_cell_eV": 0.21, "states": [{"charge": 2, "net_spin_μB": 0, "structure_in_HSE06": "One H lies between the sites, with 2 Si at 1.75 to 1.78 Å. A 3-fold site of N is empty, 0.31 Å from the H.", "relaxation_energy_eV": {"HSE06": 1.56, "DD-r²SCAN": 1.62, "HISS": 1.71, "r²SCAN": 1.47}, "phonon_energy_meV": {"HSE06": 31, "DD-r²SCAN": 33, "HISS": 48, "r²SCAN": 31}, "Huang_Rhys_factor": {"HSE06": 45.0, "DD-r²SCAN": 44.0, "HISS": 33.0, "r²SCAN": 43.0}}, {"charge": 1, "net_spin_μB": 1, "structure_in_HSE06": "One H lies between the sites, with 1 Si at 1.54 Å. A 3-fold site of N is empty, 0.46 Å from the H.", "relaxation_energy_eV": {"HSE06": 1.18, "DD-r²SCAN": 1.2, "HISS": 1.68, "r²SCAN": 1.18}, "phonon_energy_meV": {"HSE06": 36, "DD-r²SCAN": 39, "HISS": 80, "r²SCAN": 36}, "Huang_Rhys_factor": {"HSE06": 28.0, "DD-r²SCAN": 27.0, "HISS": 20.0, "r²SCAN": 29.0}}], "electron_capture": {"reaction": "v_N–H_i(+2) + e⁻ → v_N–H_i(+1)", "centre": "attractive", "energy_released_eV": {"HSE06": 3.48, "DD-r²SCAN": 4.14, "HISS": 3.74, "r²SCAN": 3.37}, "barrier_on_the_curves_eV": {"HSE06": "not found, as the level stops moving", "DD-r²SCAN": "not found, as the level stops moving", "HISS": "not found, as the level stops moving", "r²SCAN": "not found, as the level stops moving"}, "Marcus's_barrier_eV": {"HSE06": 0.82, "DD-r²SCAN": 1.32, "HISS": 0.62, "r²SCAN": 0.79}, "emitted_light_eV": {"HSE06": 2.31, "DD-r²SCAN": 2.93, "HISS": 2.06, "r²SCAN": 2.19}, "its_width_at_0_K_eV": {"HSE06": 0.43, "DD-r²SCAN": 0.44, "HISS": 0.46, "r²SCAN": 0.43}, "absorbed_light_that_frees_the_carrier_eV": {"HSE06": 5.04, "DD-r²SCAN": 5.75, "HISS": 5.45, "r²SCAN": 4.84}, "no_cross_section": "The curves give none."}, "hole_capture": {"reaction": "v_N–H_i(+1) + h⁺ → v_N–H_i(+2)", "centre": "repulsive", "energy_released_eV": {"HSE06": 2.28, "DD-r²SCAN": 2.81, "HISS": 2.89, "r²SCAN": 1.61}, "barrier_on_the_curves_eV": {"r²SCAN": 0.0}, "Marcus's_barrier_eV": {"HSE06": 0.15, "DD-r²SCAN": 0.35, "HISS": 0.21, "r²SCAN": 0.02}, "emitted_light_eV": {"HSE06": 0.73, "DD-r²SCAN": 1.2, "HISS": 1.18, "r²SCAN": 0.15}, "its_width_at_0_K_eV": {"DD-r²SCAN": 0.62, "HISS": 0.62}, "absorbed_light_that_frees_the_carrier_eV": {"HSE06": 3.46, "DD-r²SCAN": 4.02, "HISS": 4.57, "r²SCAN": 2.8}, "doubts_on_the_cross_section": "The coupling along the line is very weak, as it is where symmetry forbids it, so other vibrations, or a band just past the edge, may carry the capture. With the coupling at v_N–H_i(+1) instead, HSE06 gives 2.9e-23 cm².", "direct_multiphonon_cross_section_at_300_K_cm²": {"HSE06": 2.8e-21, "DD-r²SCAN": 5.9e-23, "r²SCAN": 3.5e-20}, "its_range_among_the_hybrids_in_decades": 1.7, "in_HSE06": {"coupling_eV_per_u½Å": 0.0029, "coupling_taken_at": "v_N–H_i(+2)", "Sommerfeld_factor_at_300_K": 0.00019, "coefficient_at_300_K_cm³_per_s": 3.3e-14, "cross_section_cm²": {"150 K": 1.3e-22, "450 K": 1.4e-20}, "its_activation_energy_near_300_K_eV": 0.11}}, "agreement_between_methods": {"the_level_lies": {"in the gap's lower half": "HSE06, DD-r²SCAN, HISS and r²SCAN"}, "the_electron's_capture_is": {"inverted": "HSE06, DD-r²SCAN, HISS and r²SCAN"}, "the_hole's_capture_is": {"inverted": "HSE06, DD-r²SCAN, HISS and r²SCAN"}, "range_of_λ_among_the_hybrids_as_percent_of_its_mean": 22}, "atoms_in_HSE06": {"orbital_that_takes_the_carrier": "By Löwdin's projections at x = 0.4 and one k-point, which can make like atoms differ, it has 29% on Si1 (mostly p), 24% on Si2 (mostly p), 11% on Si3 (mostly p) and 7% on N1 (mostly p), and 1% on the half of the atoms that is furthest from the defect.", "bonds_and_near_distances_that_change_most_Å_from_+2_to_+1": ["Si1–Si3 3.737 → 3.105", "Si2–Si3 3.755 → 3.369", "Si1–H1 1.749 → 2.093", "Si2–H1 1.781 → 1.535", "Si1–Si2 3.262 → 3.352", "N3–Si3 1.654 → 1.725", "N4–Si3 1.660 → 1.705", "N5–Si3 1.660 → 1.705", "Si4–N2 1.764 → 1.733"], "shortest_distances_between_a_vacancy's_neighbours_Å": ["Si–Si 3.26 → 3.35 (3.00 in the perfect crystal)", "Si–Si 3.74 → 3.10 (3.00 in the perfect crystal)", "Si–Si 3.76 → 3.37 (3.00 in the perfect crystal)"], "columns": "atom | place at x = 0, in Å from the defect's middle | move to x = 1, in Å | moments at x = 0 and 1, in μB | Bader charges likewise", "nearest_atoms": ["H1 | 0.02 0.15 0.00 | 0.37 -0.10 0.00 | 0.00 0.07 | -0.71 -0.73", "Si1 | -1.51 1.00 0.00 | -0.03 -0.12 0.00 | 0.00 0.19 | 3.07 2.75", "Si2 | 1.73 0.64 0.00 | 0.07 0.00 0.00 | 0.00 0.14 | 3.07 3.06", "Si3 | -0.28 -2.53 0.00 | -0.03 0.55 0.00 | 0.00 0.21 | 3.08 2.73", "N1 | -2.75 -0.16 0.00 | -0.14 0.01 0.00 | 0.00 0.08 | -2.37 -2.39", "N2 | 2.40 0.07 -1.44 | 0.10 0.05 -0.03 | 0.00 0.02 | -2.38 -2.39", "N3 | 1.37 -2.63 0.00 | -0.04 0.13 0.00 | 0.00 0.01 | -2.37 -2.36", "N4 | -1.04 -2.45 1.47 | -0.02 0.05 0.00 | 0.00 0.04 | -2.38 -2.38", "N5 | -1.04 -2.45 -1.47 | -0.02 0.05 0.00 | 0.00 0.04 | -2.38 -2.38", "Si4 | 4.01 -0.64 -1.45 | 0.04 -0.01 -0.01 | 0.00 0.00 | 3.19 3.19"]}, "curves_in_HSE06": {"columns": "x | Q in u½Å | the cell's energy in eV above its own minimum, of v_N–H_i(+2) | of v_N–H_i(+1). Brackets mark a point that the curve leaves out, as one charge's electrons are changing their state there or before it, and a dash one that wasn't obtained.", "points": ["-1.19 | -4.15 | 2.628 | –", "-0.91 | -3.18 | 1.431 | –", "-0.63 | -2.19 | 0.631 | (1.519)", "-0.33 | -1.14 | 0.156 | 1.378", "0.00 | 0.00 | 0.000 | 0.969", "0.20 | 0.70 | 0.053 | 0.755", "0.40 | 1.40 | 0.210 | 0.510", "0.60 | 2.10 | 0.472 | 0.257", "0.80 | 2.79 | 0.847 | 0.071", "1.00 | 3.49 | 1.349 | 0.000", "1.29 | 4.50 | 2.320 | 0.174", "1.53 | 5.33 | 3.348 | 0.621", "1.77 | 6.19 | (4.537) | 1.411", "2.03 | 7.09 | – | 2.595"]}, "host_crystal": {"primitive_cell_Å": ["0.0000 0.0000 -2.9061", "3.8027 -6.5865 0.0000", "-7.6055 0.0000 0.0000"], "supercell_matrix": [[0, 2, 1], [0, 1, -1], [-4, -1, 0]], "nearest_image_Å": 13.2, "means_over_directions_in_r²SCAN": {"optical_permittivity": 4.02, "static_permittivity": 7.75, "mean_longitudinal_optical_phonon_meV": 130}, "masses_of_one_band_and_valley_in_HSE06": {"electron": {"density_of_states": 0.71, "harmonic_mean": 0.47}, "hole": {"density_of_states": 1.0, "harmonic_mean": 0.96}}}, "notes_on_the_results": {"notes_with_values_in_HSE06_unless_they_name_another_method": ["v_N–H_i(+1) is never the lowest charge (a negative U), by at least 0.63 eV: +2 and 0 are equal at 1.65 eV from the valence band's edge.", "In HSE06, DD-r²SCAN, HISS and r²SCAN the level stops moving along the line before it reaches the conduction band. An excited state, which an extended curve may follow, or other motions could still take it there, so this doesn't show that electrons are captured slowly.", "In HISS an atom ended over 0.25 Å from its start, so the values are for another structure than HSE06's.", "In HISS an atom moves by over 0.6 Å, so one straight vibration describes the change only roughly."]}, "run_times": ["HSE06 relaxation and search for lower electronic states in our DFT code, 3 runs (168 atoms): 19 to 28 s each on one H100.", "HSE06 in our DFT code: both charges' relaxations, the points of both curves, and the searches for lower electronic states (168 atoms): 131 s on one H100.", "HSE06 relaxation of the perfect supercell, and band edges in the primitive cell, in our DFT code (168 atoms): 27 s on one H200.", "HSE06 electron–phonon couplings with the band edges in our DFT code (168 atoms): 98 s on one H100.", "DD-r²SCAN in our DFT code: both charges' relaxations, the points of both curves, and the searches for lower electronic states (168 atoms): 157 s on one H100.", "DD-r²SCAN relaxation of the perfect supercell, and band edges in the primitive cell, in our DFT code (168 atoms): 17 s on one H200.", "HISS in our DFT code: both charges' relaxations, the points of both curves, and the searches for lower electronic states (168 atoms): 193 s on one H100.", "HISS relaxation of the perfect supercell, and band edges in the primitive cell, in our DFT code (168 atoms): 37 s on one H200.", "r²SCAN in our DFT code: both charges' relaxations, the points of both curves, and the searches for lower electronic states (168 atoms): 514 s on 32 vCPUs (AMD EPYC 9755).", "r²SCAN relaxation of the perfect supercell, and band edges in the primitive cell, in our DFT code (168 atoms): 12 s on 32 vCPUs (AMD EPYC)."]}